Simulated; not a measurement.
{"formula": "BaHgO2", "space_group": "R-3m", "property": "effective masses", "method": {"name": "r²SCAN without spin–orbit coupling or phonons, as the bare bands' conductivity masses, averaged over each edge's carriers at 300 K", "program": "The DFT code and BoltzTraP2 26.3.1", "known_error": "In our tests against HSE06 with spin–orbit coupling, r²SCAN's mean masses were 8% off for the electrons of 12 semiconductors and 13% off for the holes of nine, which were mostly too light."}, "notes": ["A carrier's mass is the harmonic mean over directions.", "The distance to the next band is the least at one k-point, among the states within 0.1 eV of the edge.", "Spin–orbit coupling on its heavy atoms can change the masses markedly.", "Coordinates of k are in the reciprocal axes of the conventional cell.", "The remaining notes are on the crystal's structure and ground state.", "The gap in r²SCAN is typically 20 to 30% too narrow, by our tests."], "caution": "The crystal's structure or ground state is in some doubt; see the notes after the results.", "values": {"electron_mass_mₑ": 0.66, "electron_masses_by_direction_mₑ": {"in the ab plane": 0.87, "along c": 0.44}, "electron_density_of_states_mass_mₑ": 0.67, "effective_density_of_conduction_states_at_300_K_per_cm3": 1.4e+19, "conduction_bottom_at": "Γ", "distance_to_the_next_conduction_band_eV": 3.62, "hole_mass_mₑ": 1.7, "hole_masses_by_direction_mₑ": {"in the ab plane": 2.5, "along c": 1.1}, "hole_density_of_states_mass_mₑ": 5.1, "effective_density_of_valence_states_at_300_K_per_cm3": 2.9e+20, "valence_top_at": "zone-boundary point k = (0.5, 0, 0.5)", "distance_to_the_next_valence_band_eV": 0.0}, "structure": {"cell": {"a": 4.125, "c": 19.403}, "sites": [["Ba", "3a", 0, 0, 0], ["Hg", "3b", 0, 0, 0.5], ["O", "6c", 0, 0, 0.3988]], "relaxed_in": "r²SCAN", "starting_structure": "a calculated one from the Materials Project"}, "ground_state": {"method": "r²SCAN", "program": "dft", "energy_above_hull_meV_per_atom": 0, "magnetic_order": "none"}, "notes_on_the_results": {"notes": ["The remaining notes are on the crystal's structure and ground state.", "Only estimates put some other structures of this formula higher, so one may still be lower. They rest partly on a stored DFT result in the DFT code's r²SCAN+rVV10, shifted by a fit to the scale of the DFT code's r²SCAN, and partly on structures that a learned potential relaxed, and DFT didn't."]}, "run_times": {"this_property": ["r²SCAN single point with band energies, 6 runs (4 atoms, 108 k-points): from 5 s (bands at 58 k-points) to 12 s (bands at 320 k-points) on 4 vCPUs (AMD EPYC), summing to 50 s.", "BoltzTraP2, band interpolation and Boltzmann transport (4 atoms, 3 bands, 615 irreducible k-points): 44 s on 4 vCPUs (Intel Xeon).", "Together these used 6.3 vCPU-minutes."]}}